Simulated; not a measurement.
{"formula": "PbMoP2O8", "space_group": "C2/c", "property": "band gap and magnetic moments under pressure", "method": {"name": "r²SCAN+U (U = 2.7 eV on Mo), from cells of slightly less and more volume with the shape and atoms relaxed, at 0 K", "program": "dft", "known_error": "In our tests of r²SCAN on nine mostly stiff crystals without moments, the gap's dE/d ln V was on average 1.0 eV from the measured one and its dE/dP 7 meV per GPa, though a soft crystal's error per GPa can be many times that, and those tests say nothing of a magnet's slopes."}, "notes": ["The slopes leave out spin–orbit coupling, which can change them.", "The remaining notes are on the crystal's structure and ground state.", "The gap in r²SCAN+U may be too narrow, but a U on Mo or W can also open a gap in a crystal that is really a metal.", "r²SCAN+U can choose the wrong magnetic order, or give one to a crystal that really has none."], "caution": "Some of these results are doubtful; see the notes after them.", "values": {"gap_slope_with_pressure_meV_per_GPa": 6.9, "gap_slope_with_log_volume_eV": -0.52, "least_direct_gap_slope_with_log_volume_eV": -0.55, "log_moment_slope_with_log_volume": 0.21, "hydrostatic_bulk_modulus_GPa": 74.7}, "structure": {"cell": {"a": 14.164, "b": 14.269, "c": 6.597, "beta": 102.2}, "sites": [["Pb", "8f", 0.1258, 0.1155, 0.4587], ["Mo", "8f", 0.1332, 0.3582, 0.814], ["P", "8f", 0.1126, 0.4039, 0.3034], ["P", "8f", 0.1269, 0.1345, 0.963], ["O", "4e", 0, 0.4252, 0.25], ["O", "4e", 0, 0.6299, 0.25], ["O", "8f", 0.0447, 0.1342, 0.0824], ["O", "8f", 0.1194, 0.215, 0.8036], ["O", "8f", 0.1276, 0.0444, 0.8372], ["O", "8f", 0.1365, 0.3446, 0.4992], ["O", "8f", 0.1382, 0.3489, 0.1267], ["O", "8f", 0.1596, 0.4992, 0.3327], ["O", "8f", 0.22, 0.1488, 0.1321]], "relaxed_in": "r²SCAN+U (U = 2.7 eV on Mo)", "starting_structure": "a measured one from the Crystallography Open Database"}, "ground_state": {"method": "r²SCAN+U", "program": "dft", "energy_above_hull_meV_per_atom": 0, "band_gap_eV": 1.33, "band_gap_with_spin_orbit_eV": 1.33, "magnetic_order": "antiferromagnetic"}, "notes_on_the_results": {"notes": ["With 2% less and more volume (steps of 0.02 in ln V), and the shape and atoms relaxed, in the same magnetic order, the pressure changes by +1.56 and −1.43 GPa, which is a bulk modulus of 74.7 GPa. Each 1% of volume changes a by 0.38%, b by 0.43% and c by 0.16%, and the angles too.", "The r²SCAN+U gap changes by +10 meV when squeezed and by −11 meV when stretched, so dE/d ln V is −0.52 eV and dE/dP is 6.9 meV per GPa.", "The least direct gap changes by +11 meV when squeezed and by −11 meV when stretched, so its dE/d ln V is −0.55 eV and its dE/dP is 7.4 meV per GPa.", "The integral of the spin density's size, which is 0.20 μB per atom, changes by −0.42% when squeezed and by +0.41% when stretched, so d ln m/d ln V is 0.21.", "Its elastic constants didn't settle whether the structure is mechanically stable, and these results are for it with its symmetry kept.", "A slope of under 1 eV in the volume is within the method's error, so even its sign is unsure."]}, "run_times": {"this_property": ["r²SCAN+U relaxation in a fixed cell, 7 runs (96 atoms, 45 k-points, spin-polarised): from 3.5 min (7 steps) to 18 min (8 steps) on 16 vCPUs, summing to 51 min.", "r²SCAN+U single point with band energies, 3 runs (96 atoms, 45 k-points, bands at 27 k-points, spin-polarised): 2.5 to 5.5 min each on 16 vCPUs, summing to 12 min.", "Together these used 17 vCPU-hours."]}}